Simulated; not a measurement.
{"formula": "Pt2Ag3Au2", "space_group": "C2/m", "property": "electric field gradients and quadrupole couplings", "method": {"name": "r²SCAN", "program": "dft", "known_error": "These runs use's own PAW data, which differ from the ground state's."}, "notes": ["The gradients are for atoms at rest. Vzz is the tensor's principal value of largest size. A coupling is the size of eQVzz/h, for the isotope's tabulated quadrupole moment Q (Stone, IAEA, INDC(NDS)-0833, 2021). A site's number counts its element's sites in the structure's order.", "Spin–orbit coupling is left out, which can move the gradients at and beside Pt and Au. In our tests it moved some heavy elements' by next to nothing, and Bi's in Bi₂Se₃ by over half.", "We haven't compared a gradient at Pt with measurement, so the known error doesn't cover it."], "caution": "Some of these results are doubtful; see the notes after them.", "values": {"sites": {"Pt": {"Vzz_1e21_V_per_m2": 2.92, "asymmetry": 0.62}, "Ag1": {"Vzz_1e21_V_per_m2": 3.65, "asymmetry": 0.51}, "Ag2": {"Vzz_1e21_V_per_m2": 1.96, "asymmetry": 0.24}, "Au": {"Vzz_1e21_V_per_m2": -5.91, "asymmetry": 0.45, "Vzz_axis": "at 34° to its shortest bond (to Pt)", "isotope": "197Au", "quadrupole_coupling_size_MHz": 78.1, "highest_NQR_line_MHz": 40.4}}}, "structure": {"cell": {"a": 9.052, "b": 4.098, "c": 6.345, "beta": 97.72}, "sites": [["Pt", "4i", 0.2841, 0, 0.8646], ["Ag", "2a", 0, 0, 0], ["Ag", "4i", 0.1457, 0, 0.4287], ["Au", "4i", 0.4302, 0, 0.2838]], "relaxed_in": "r²SCAN", "starting_structure": "a calculated one from the Alexandria database"}, "ground_state": {"method": "r²SCAN", "program": "dft", "energy_above_hull_meV_per_atom": 50, "magnetic_order": "none"}, "notes_on_the_results": {"notes": ["By Löwdin's projections in the DFT code, Au's d orbitals hold 9.76 electrons, and dxy + dx²−y² − (dxz + dyz)/2 − dz² is +0.02, with z along the axis of Vzz. These counts move charge from anions to cations, so they compare only between sites with like neighbours, and to about 0.03 electron. A positive imbalance makes Vzz more positive, but uneven p orbitals, which aren't counted, often outweigh it.", "The gradient at Pt is what is left of large parts that cancel.", "The gradient at Au is less sure than the known error says. Those of linear gold(I) were 11 to 38% too small, and those of square-planar gold(III) up to 1.9 mm/s off, most of all where the measured one is near zero.", "At Pt, Ag1 and Ag2, a coarser mesh of k-points may change the gradient by up to a quarter, or by 0.04 × 10²¹ V/m² where it is small."]}, "run_times": {"this_property": ["r²SCAN single point with electric field gradients (7 atoms, 3,520 k-points): 48 s on 16 vCPUs (Intel Xeon).", "r²SCAN single point with electric field gradients on a coarser k-mesh as a check (7 atoms, 1,600 k-points): 2.3 min on 4 vCPUs (Intel Xeon).", "r²SCAN single point (7 atoms, 768 k-points): 13 s on 16 vCPUs (AMD EPYC).", "Together these used 25 vCPU-minutes."]}}